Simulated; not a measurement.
{"formula": "Ga8BiAs7", "space_group": "F-43m", "property": "shifts of the vibrations at Γ with pressure", "method": {"name": "harmonic modes at Γ, from force constants by perturbation theory in r²SCAN, in cells with 1% less and more volume, with the shape and atoms relaxed", "program": "The DFT code, with our own scripts for the modes and their slopes", "known_error": "In our tests on 14 insulators without moments, half of 62 measured slopes, all under 10 cm⁻¹ per GPa, were met within 0.4, and nine in ten within 1.1."}, "notes": ["A Grüneisen parameter is −d ln ν/d ln V, and a slope is that times the frequency over the bulk modulus, both at zero pressure and 0 K.", "Under 50 cm⁻¹ neither a Grüneisen parameter nor a slope counts as a value, since a small error in the forces can change them much.", "In our tests, two codes' Grüneisen parameters differed by up to 0.15 for lines above 170 cm⁻¹, and mostly by up to 0.4 for those from 90 to 150, and none under 90 was compared. For a line near 90 cm⁻¹ that pressure softens fast, they were −5.9 and −4.4.", "Polar modes are taken at their transverse frequencies.", "The vibrations are calculated without spin–orbit coupling, which can shift them with such heavy atoms.", "The remaining notes are on the crystal's structure and ground state.", "Without spin–orbit coupling, the gap in r²SCAN of a compound of Pb, Bi or Po can be far wider than the real one, as it is in PbTe and Bi₂Te₃.", "With spin–orbit coupling a gap in r²SCAN is usually too narrow, so it needn't be nearer the real one than the gap without."], "structure": {"cell": {"a": 11.507}, "sites": [["Ga", "16e", 0.1312, 0.1312, 0.1312], ["Ga", "16e", 0.6246, 0.6246, 0.6246], ["Bi", "4a", 0, 0, 0], ["As", "4b", 0.5, 0.5, 0.5], ["As", "24g", 0.0001, 0.25, 0.25]], "relaxed_in": "r²SCAN", "starting_structure": "an ordered model of a disordered alloy, made by putting other elements into a structure from the Materials Project or the Crystallography Open Database and relaxing it with the learned potential PET-OMat"}, "values": {"highest_mode_slope_cm-1_per_GPa": 4.8, "highest_mode_gruneisen_parameter": 1.26, "least_gruneisen_parameter_of_modes_from_50_cm-1": -1.1, "modes": [{"frequency_cm-1": 47, "symmetry": "T2", "allowed_in": "Raman and infrared", "gruneisen_parameter": null, "slope_cm-1_per_GPa": null, "kinetic_energy_and_motion": "Bi 47%, Ga 35%, As 19%"}, {"frequency_cm-1": 59, "symmetry": "T1", "allowed_in": "neither Raman nor infrared", "gruneisen_parameter": -1.1, "slope_cm-1_per_GPa": -1.0, "kinetic_energy_and_motion": "Ga 52%, As 48%"}, {"frequency_cm-1": 61, "symmetry": "E", "allowed_in": "Raman", "gruneisen_parameter": -1.1, "slope_cm-1_per_GPa": -1.0, "kinetic_energy_and_motion": "Ga 52%, As 48%"}, {"frequency_cm-1": 77, "symmetry": "T2", "allowed_in": "Raman and infrared", "gruneisen_parameter": -0.8, "slope_cm-1_per_GPa": -0.9, "kinetic_energy_and_motion": "Ga 56%, As 42%"}, {"frequency_cm-1": 79, "symmetry": "T1", "allowed_in": "neither Raman nor infrared", "gruneisen_parameter": -0.9, "slope_cm-1_per_GPa": -1.0, "kinetic_energy_and_motion": "Ga 59%, As 41%"}, {"frequency_cm-1": 186, "symmetry": "T2", "allowed_in": "Raman and infrared", "gruneisen_parameter": 0.81, "slope_cm-1_per_GPa": 2.2, "kinetic_energy_and_motion": "As 42%, Ga 36%, Bi 23%"}, {"frequency_cm-1": 208, "symmetry": "T2", "allowed_in": "Raman and infrared", "gruneisen_parameter": 1.03, "slope_cm-1_per_GPa": 3.2, "kinetic_energy_and_motion": "As 77%, Ga 20%"}, {"frequency_cm-1": 208, "symmetry": "A1", "allowed_in": "Raman", "gruneisen_parameter": 0.62, "slope_cm-1_per_GPa": 1.9, "kinetic_energy_and_motion": "As 60%, Ga 40%"}, {"frequency_cm-1": 219, "symmetry": "T2", "allowed_in": "Raman and infrared", "gruneisen_parameter": 1.68, "slope_cm-1_per_GPa": 5.5, "kinetic_energy_and_motion": "Ga 60%, As 38%; stretches Ga–As"}, {"frequency_cm-1": 223, "symmetry": "A1", "allowed_in": "Raman", "gruneisen_parameter": 1.58, "slope_cm-1_per_GPa": 5.3, "kinetic_energy_and_motion": "Ga 66%, As 34%; stretches Ga–As"}, {"frequency_cm-1": 224, "symmetry": "E", "allowed_in": "Raman", "gruneisen_parameter": 1.13, "slope_cm-1_per_GPa": 3.8, "kinetic_energy_and_motion": "Ga 96%"}, {"frequency_cm-1": 232, "symmetry": "T1", "allowed_in": "neither Raman nor infrared", "gruneisen_parameter": 1.76, "slope_cm-1_per_GPa": 6.1, "kinetic_energy_and_motion": "As 58%, Ga 42%; stretches Ga–As"}, {"frequency_cm-1": 234, "symmetry": "T2", "allowed_in": "Raman and infrared", "gruneisen_parameter": 1.45, "slope_cm-1_per_GPa": 5.1, "kinetic_energy_and_motion": "Ga 50%, As 43%"}, {"frequency_cm-1": 239, "symmetry": "A1", "allowed_in": "Raman", "gruneisen_parameter": 1.01, "slope_cm-1_per_GPa": 3.6, "kinetic_energy_and_motion": "Ga 93%; stretches Ga–Bi"}, {"frequency_cm-1": 243, "symmetry": "T2", "allowed_in": "Raman and infrared", "gruneisen_parameter": 1.47, "slope_cm-1_per_GPa": 5.4, "kinetic_energy_and_motion": "As 50%, Ga 49%; stretches Ga–As"}, {"frequency_cm-1": 249, "symmetry": "E", "allowed_in": "Raman", "gruneisen_parameter": 1.53, "slope_cm-1_per_GPa": 5.7, "kinetic_energy_and_motion": "Ga 52%, As 48%; stretches Ga–As"}, {"frequency_cm-1": 256, "symmetry": "T1", "allowed_in": "neither Raman nor infrared", "gruneisen_parameter": 1.41, "slope_cm-1_per_GPa": 5.4, "kinetic_energy_and_motion": "As 53%, Ga 47%; stretches Ga–As"}, {"frequency_cm-1": 257, "symmetry": "T2", "allowed_in": "Raman and infrared", "gruneisen_parameter": 1.26, "slope_cm-1_per_GPa": 4.8, "kinetic_energy_and_motion": "Ga 52%, As 48%; stretches Ga–As"}], "bulk_modulus_GPa": 67}, "ground_state": {"method": "r²SCAN", "program": "dft", "energy_above_hull_meV_per_atom": 37, "magnetic_order": "none"}, "notes_on_the_results": {"notes": ["A separate calculation of its harmonic spectrum, by frozen waves, found no imaginary mode at its own wavevectors."]}, "run_times": {"this_property": ["r²SCAN relaxation in a fixed cell, 3 runs (16 atoms, 5×5×5 k-mesh): from 11 s (2 steps) to 16 s (3 steps) on 16 vCPUs (AMD EPYC), summing to 39 s.", "r²SCAN DFPT Γ-point phonons with their ground state, 4 runs (16 atoms): from 1.9 min (5×5×5 k-mesh) to 9.4 min (432 k-points) on 16 vCPUs (AMD EPYC), summing to 20 min.", "Together these used 5.4 vCPU-hours."]}}